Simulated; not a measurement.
{"formula": "Na3Sr3Bi2P", "space_group": "P-62m", "property": "orbital make-up of the electronic states", "method": {"name": "r²SCAN+rVV10, with Löwdin's projections of the states", "program": "our DFT code", "known_error": "In our tests on 61 crystals, our DFT code and VASP agreed within 0.05 eV on a centre and 1 point on a share nine times in ten, but another choice of orbitals often changes a share by 10 to 60% of itself, and typically moves a centre by 0.1 eV, or by 0.3 for an early metal's d and 0.7 for a metal's p."}, "notes": ["Our DFT code projects the states on free atoms' orbitals, made orthogonal by Löwdin's method, and our own script averages over energy, so counts and shares are approximate.", "A shell's centre is the mean energy of the middle 80% of its filled states, over all its element's atoms, and its marks are the means around their 10% and 90% points. Its count includes its share of the bonds, so a formally empty shell has one too.", "Energies are from the valence-band top, and states are counted down to −17 eV. A shell may have gaps between its marks, so its centre is a mean and needn't be a level. Weight in a distant band can pull a mark far out, and the centre too.", "The shares of the highest filled and the lowest empty state are means over any states that are degenerate with them. Those within 0.3 eV can differ, since a flatter band nearby can outweigh that state.", "The empty d shell of Sr is projected on for the shares, and not for the counts.", "The d shell of Sr is wide enough to take in part of the neighbours' states, so its weight in the filled states can be too high.", "These states are calculated without spin–orbit coupling, which would split Bi 6p.", "The remaining notes are on the crystal's structure and ground state.", "Without spin–orbit coupling, the gap in r²SCAN+rVV10 of a compound of Pb, Bi or Po can be far wider than the real one, as it is in PbTe and Bi₂Te₃.", "With spin–orbit coupling a gap in r²SCAN+rVV10 is usually too narrow, so it needn't be nearer the real one than the gap without."], "caution": "Some of these results are doubtful; see the notes after them.", "structure": {"cell": {"a": 8.138, "c": 4.786}, "sites": [["Na", "3f", 0.2291, 0, 0], ["Sr", "3g", 0.6077, 0, 0.5], ["Bi", "2c", "1/3", "2/3", 0], ["P", "1b", 0, 0, 0.5]], "relaxed_in": "r²SCAN+rVV10", "starting_structure": "a calculated one, made by putting other elements into a structure from the Materials Project or the Crystallography Open Database and relaxing it with the learned potential PET-OMat"}, "values": {"filled_shells": {"Bi 6s": {"electrons_per_atom": 1.8, "centre_eV": -9.74, "lower_mark_eV": -9.9, "upper_mark_eV": -9.3}, "Bi 6p": {"electrons_per_atom": 4.9, "centre_eV": -1.15, "lower_mark_eV": -2.3, "upper_mark_eV": -0.4}, "P 3p": {"electrons_per_atom": 4.8, "centre_eV": -1.32, "lower_mark_eV": -2.3, "upper_mark_eV": -0.7}}, "shares_within_0.3_eV_of_the_valence_band_top_percent": {"Bi 6p": 78, "Sr 4d": 16, "P 3p": 3, "the rest": 3}, "shares_within_0.3_eV_of_the_conduction_band_bottom_percent": {"Bi 6s": 16, "Sr 4d": 10, "Bi 6p": 3, "P 3p": 3, "the rest": 68}, "shares_of_the_highest_filled_state_percent": {"Bi 6p": 87, "Sr 4d": 9, "P 3p": 1, "the rest": 3}, "shares_of_the_lowest_empty_state_percent": {"Bi 6s": 20, "Sr 4d": 2, "the rest": 79}}, "ground_state": {"method": "r²SCAN+rVV10", "program": "our DFT code", "energy_above_hull_meV_per_atom": 25, "magnetic_order": "none"}, "notes_on_the_results": {"notes": ["At the conduction-band bottom the band is so light that few k-points lie near it, so the shares within 0.3 eV of it may be off by 10 points.", "The rest of the states lies in shells that aren't named, such as most elements' outer s, or in no orbital, as between the atoms. At the conduction-band bottom it is so large that the named shells are a poor description. Most metals' empty p shells aren't projected on, so their neighbours' counts and shares take in part of that weight."]}, "run_times": {"this_property": ["Our DFT code, r²SCAN+rVV10 single point with density of states, 2 runs (9 atoms, 96 k-points, 768-point k-mesh for the density of states): 27 s each on 16 vCPUs (Intel Xeon).", "Of these, the runs added for the analysis of the shells (methods run: r²SCAN+rVV10) used 7.2 vCPU-minutes.", "Of these, the runs added for the analysis of the band edges (methods run: r²SCAN+rVV10) used 7.2 vCPU-minutes.", "A calculation may also rest on runs that weren't added for it."]}}